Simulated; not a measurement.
{"formula": "Ag3In(PO4)2", "space_group": "C2/m", "property": "surface energy and band edges", "of": {"face": "(1 1 2)", "termination": "O, with O at 0.78 Å, O at 1.00 Å and O at 1.12 Å beneath it as cut"}, "method": {"name": "r²SCAN on a slab, with HSE06 for the band edges that are marked so", "program": "dft", "known_error": "In our tests on ten faces, ionisation energies were on average 0.4 eV off in HSE06 and 0.8 in r²SCAN, and up to 1.1 and 1.7 too low (MgO), and seven faces' affinities 0.3 and 0.4 eV off on average, and up to 0.9 and 1.2; the surface energy is untested."}, "notes": ["The cut isn't flat, but goes round some atoms.", "The slab is bare and stoichiometric. A learned potential (PET-OMat) chose its cut and starting positions, from which r²SCAN relaxed it, with its middle held. A reconstruction may have been missed.", "The remaining notes are on the crystal's structure and ground state.", "r²SCAN puts Cu's and Ag's filled d levels too high, so such a compound's gap is typically 0.8 to 1.5 eV too narrow, and can close."], "caution": "Some of these results are doubtful; see the notes after them.", "values": {"surface_energy_J_per_m2": 0.57, "ionisation_energy_eV": 6.06, "electron_affinity_eV": 4.29, "ionisation_energy_hse06_eV": 6.88, "electron_affinity_hse06_eV": 3.9, "gap_at_face_eV": 1.77, "tensile_surface_stress_averaged_over_directions_N_per_m": 0.2, "outer_atoms_move_out_from_slab_middle_A": {"O": -0.17}}, "structure": {"cell": {"a": 8.731, "b": 5.52, "c": 7.36, "beta": 94.56}, "sites": [["Ag", "2a", 0, 0, 0], ["Ag", "4i", 0.338, 0, 0.83], ["In", "2c", 0, 0, 0.5], ["P", "4i", 0.3385, 0, 0.2926], ["O", "4i", 0.2383, 0, 0.4528], ["O", "4i", 0.2415, 0, 0.1089], ["O", "8j", 0.0545, 0.274, 0.7032]], "relaxed_in": "r²SCAN", "starting_structure": "a calculated one from the Materials Project", "slab": {"atoms": 84, "thickness_A": 16.9, "surface_cell": {"a": 5.16, "b": 12.12, "gamma": 88.9}}}, "ground_state": {"method": "r²SCAN", "program": "dft", "energy_above_hull_meV_per_atom": 5, "magnetic_order": "none"}, "notes_on_the_results": {"notes": ["Relaxing moves Ag atoms by up to 1.4 Å, so the values are of a face that has rearranged, and may no longer end as it was cut.", "The surface energy isn't converged with thickness: a thinner slab gives 0.62 J/m².", "Relaxed in a learned potential, the crystal itself gains a little by distorting, which may have lowered this surface energy by up to 0.03 J/m².", "The surface stress isn't converged with thickness: a thinner slab gives 1.1 N/m.", "The cut breaks 6.4 Ag–O (2.20 to 2.28 Å) and 3.2 In–O (2.15 Å) bonds per nm², besides 12.8 Ag–O (2.73 to 2.99 Å) contacts, for the two new faces together.", "Another cut of this face, which the learned potential puts about as low or lower, wasn't calculated to the end or failed a check."]}, "run_times": {"this_property": ["The learned potential PET-OMat, first guess at the structure, which DFT may not use (14 atoms): 13 s on 4 vCPUs (AMD EPYC).", "The learned potential PET-OMat, screening and relaxations of candidate slabs, 3 runs (at most 128 atoms): from 3.7 min (1 face) to 15 min (14 faces) on 16 vCPUs (Intel Xeon), summing to 23 min.", "r²SCAN single point, 16 runs: from 9 s (28 atoms, 36 k-points) to 3.5 min (70 atoms, 66 k-points, cell with vacuum) on 16 vCPUs (AMD EPYC), summing to 12 min.", "r²SCAN single point, 3 runs (14 atoms): from 11 s (72 k-points) to 14 s (84 k-points) on 4 vCPUs (AMD EPYC), summing to 37 s.", "r²SCAN relaxation in a fixed cell, 9 runs (cell with vacuum): from 27 s (42 atoms, 12 k-points, 6 steps) to 2.2 min (140 atoms, 4 k-points, 10 steps) on 16 vCPUs (AMD EPYC), summing to 11 min.", "r²SCAN single point with band energies, 4 runs (cell with vacuum): from 53 s (70 atoms, 12 k-points, bands at 29 k-points) to 2.9 min (140 atoms, 8 k-points, bands at 22 k-points) on 16 vCPUs (AMD EPYC), summing to 6.7 min.", "r²SCAN single point with band energies, 2 runs (14 atoms, 48 k-points, bands at 1 k-point): 8 to 9 s each on 4 vCPUs (AMD EPYC).", "HSE06 single point with band energies (14 atoms, 48 k-points, bands at 1 k-point): 12 s on 16 vCPUs (AMD EPYC).", "HSE06 single point, 2 runs (cell with vacuum): 65 s (42 atoms, 6 k-points) and 66 s (56 atoms, 3 k-points) on 16 vCPUs (AMD EPYC).", "Together these used 15 vCPU-hours.", "These runs were for 6 cuts of its faces together."]}}